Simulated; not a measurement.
{"formula": "ZrRh2Pt", "space_group": "P4/mmm", "property": "electric field gradients and quadrupole couplings", "method": {"name": "r²SCAN", "program": "dft", "known_error": "These runs use's own PAW data, which differ from the ground state's."}, "notes": ["The gradients are for atoms at rest. Vzz is the tensor's principal value of largest size. A coupling is the size of eQVzz/h, for the isotope's tabulated quadrupole moment Q (Stone, IAEA, INDC(NDS)-0833, 2021).", "Spin–orbit coupling is left out, which can move the gradients at and beside Pt. In our tests it moved some heavy elements' by next to nothing, and Bi's in Bi₂Se₃ by over half.", "We haven't compared a gradient at Pt with measurement, so the known error doesn't cover it."], "caution": "Some of these results are doubtful; see the notes after them.", "values": {"sites": {"Zr": {"Vzz_1e21_V_per_m2": 0.85, "asymmetry": 0.0, "isotope": "91Zr", "quadrupole_coupling_size_MHz": 3.62, "highest_NQR_line_MHz": 1.08}, "Rh": {"Vzz_1e21_V_per_m2": -3.72, "asymmetry": 0.03}, "Pt": {"Vzz_1e21_V_per_m2": -8.46, "asymmetry": 0.0, "Vzz_axis": "along c"}}}, "structure": {"cell": {"a": 3.986, "c": 3.896}, "sites": [["Zr", "1a", 0, 0, 0], ["Rh", "2e", 0, 0.5, 0.5], ["Pt", "1c", 0.5, 0.5, 0]], "relaxed_in": "r²SCAN", "starting_structure": "a calculated one from the Alexandria database"}, "ground_state": {"method": "r²SCAN", "program": "dft", "energy_above_hull_meV_per_atom": 0, "magnetic_order": "none"}, "notes_on_the_results": {"notes": ["By Löwdin's projections in the DFT code, Pt's d orbitals hold 8.86 electrons, and dxy + dx²−y² − (dxz + dyz)/2 − dz² is +0.02, with z along the axis of Vzz. These counts move charge from anions to cations, so they compare only between sites with like neighbours, and to about 0.03 electron. A positive imbalance makes Vzz more positive, but uneven p orbitals, which aren't counted, often outweigh it.", "The gradient at Pt is what is left of large parts that cancel.", "At Zr and Rh, a coarser mesh of k-points may change the gradient by up to a quarter, or by 0.04 × 10²¹ V/m² where it is small."]}, "run_times": {"this_property": ["r²SCAN single point with electric field gradients (4 atoms, 15,680 k-points): 2.7 min on 4 vCPUs (Intel Xeon).", "r²SCAN single point with electric field gradients on a coarser k-mesh as a check (4 atoms, 6,300 k-points): 29 s on 4 vCPUs (Intel Xeon).", "r²SCAN single point (4 atoms, 3,380 k-points): 20 s on 4 vCPUs (AMD EPYC).", "Together these used 14 vCPU-minutes."]}}